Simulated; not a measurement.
{"formula": "Ca2PtAu", "space_group": "Amm2", "property": "electric field gradients and quadrupole couplings", "method": {"name": "r²SCAN", "program": "dft", "known_error": "These runs use's own PAW data, which differ from the ground state's."}, "notes": ["The gradients are for atoms at rest. Vzz is the tensor's principal value of largest size. A coupling is the size of eQVzz/h, for the isotope's tabulated quadrupole moment Q (Stone, IAEA, INDC(NDS)-0833, 2021). A site's number counts its element's sites in the structure's order.", "Spin–orbit coupling is left out, which can move the gradients at and beside Pt and Au. In our tests it moved some heavy elements' by next to nothing, and Bi's in Bi₂Se₃ by over half.", "We haven't compared a gradient at Pt with measurement, so the known error doesn't cover it."], "caution": "Some of these results are doubtful; see the notes after them.", "values": {"sites": {"Ca1": {"Vzz_1e21_V_per_m2": 0.74, "asymmetry": 0.71, "isotope": "43Ca", "quadrupole_coupling_size_MHz": 0.729, "highest_NQR_line_MHz": 0.148}, "Ca2": {"Vzz_1e21_V_per_m2": 0.83, "asymmetry": 0.58, "isotope": "43Ca", "quadrupole_coupling_size_MHz": 0.821, "highest_NQR_line_MHz": 0.17}, "Pt": {"Vzz_1e21_V_per_m2": 9.11, "asymmetry": 0.76}, "Au": {"Vzz_1e21_V_per_m2": 16.8, "asymmetry": 0.73, "Vzz_axis": "along b", "isotope": "197Au", "quadrupole_coupling_size_MHz": 222, "highest_NQR_line_MHz": 121}}}, "structure": {"cell": {"a": 4.452, "b": 3.98, "c": 10.793}, "sites": [["Ca", "2a", 0, 0, 0], ["Ca", "2b", 0.5, 0, 0.2815], ["Pt", "2a", 0, 0, 0.7208], ["Au", "2b", 0.5, 0, 0.5628]], "relaxed_in": "r²SCAN", "starting_structure": "a calculated one from the Alexandria database"}, "ground_state": {"method": "r²SCAN", "program": "dft", "energy_above_hull_meV_per_atom": 10, "magnetic_order": "none"}, "notes_on_the_results": {"notes": ["By Löwdin's projections in the DFT code, Au's d orbitals hold 9.70 electrons, and dxy + dx²−y² − (dxz + dyz)/2 − dz² is −0.02, with z along the axis of Vzz. These counts move charge from anions to cations, so they compare only between sites with like neighbours, and to about 0.03 electron. A positive imbalance makes Vzz more positive, but uneven p orbitals, which aren't counted, often outweigh it.", "The gradient at Pt is what is left of large parts that cancel.", "The gradient at Au is less sure than the known error says. Those of linear gold(I) were 11 to 38% too small, and those of square-planar gold(III) up to 1.9 mm/s off, most of all where the measured one is near zero.", "At Ca1, Ca2 and Pt, a coarser mesh of k-points may change the gradient by up to a quarter, or by 0.04 × 10²¹ V/m² where it is small.", "The remaining notes are on the crystal's structure and ground state.", "The crystal lies 10 meV per atom above another structure of this formula, one from Alexandria in space group P2_1/m."]}, "run_times": {"this_property": ["r²SCAN single point with electric field gradients (4 atoms, 10,584 k-points): 1.8 min on 4 vCPUs (AMD EPYC).", "r²SCAN single point with electric field gradients on a coarser k-mesh as a check (4 atoms, 4,200 k-points): 68 s on 4 vCPUs (Intel Xeon).", "r²SCAN single point (4 atoms, 2,160 k-points): 54 s on 4 vCPUs (AMD EPYC).", "Together these used 15 vCPU-minutes."]}}